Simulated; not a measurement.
{"formula": "YAsO3", "space_group": "R3m", "property": "large polarons", "method": {"name": "r²SCAN, by Fröhlich's model and Feynman's solution of it, from the band masses, the Born charges and the vibrations at Γ", "program": "dft", "known_error": "In our tests on six simple semiconductors and halides, the electrons' coupling lay within 20% of the value that follows from measurements in five (listed by Devreese, arXiv:cond-mat/0004497) and was half of it in CuCl (whose measured phonon we took from memory), and holes, edges of d or f bands and compounds of Pb, Bi or Po weren't tested."}, "notes": ["Spin–orbit coupling is left out. Where an edge is made of the levels of As, other than s levels, it can change that carrier's mass severalfold, and the other values change with the mass.", "Masses are in electron masses, at the polar phonons' energy from each band edge, and α is the Fröhlich coupling. The model leaves out short-range forces, which can trap a carrier whatever its α.", "Here k is in the reciprocal vectors of the cell that is given.", "The remaining notes are on the crystal's structure and ground state.", "The gap in r²SCAN is typically 20 to 30% too narrow, by our tests."], "values": {"electron_frohlich_coupling": 2.29, "electron_polaron_binding_meV": 161, "electron_polaron_mass_m_e": 1.5, "hole_frohlich_coupling": 5.21, "hole_polaron_binding_meV": 379, "hole_polaron_mass_m_e": null, "mean_longitudinal_polar_phonon_meV": 68}, "structure": {"cell": {"a": 6.092, "c": 8.114}, "sites": [["Y", "3a", 0, 0, 0], ["As", "3a", 0, 0, 0.3554], ["O", "9b", 0.1922, 0.8078, 0.8983]], "relaxed_in": "r²SCAN", "starting_structure": "a calculated one from the Alexandria database"}, "ground_state": {"method": "r²SCAN", "program": "dft", "energy_above_hull_meV_per_atom": 77, "magnetic_order": "none"}, "notes_on_the_results": {"notes": ["ε∞ is 3.23 and ε₀ is 7.02, and 1/ε∞ − 1/ε₀, as a mean over directions, is 0.167. The longitudinal polar modes that screen most lie between 40 and 91 meV.", "Electrons, at the zone-boundary point k = (0.5, 0, 0.5): the conductivity mass is 0.93, and α uses ⟨√m⟩² = 0.91. Summed over the polar modes, α is 2.29, and with a mean phonon of 68 meV the length √(ħ/2mω) is 7.8 Å. The polaron is bound by 161 meV, and its mass is 1.5.", "Holes, at a point near k = (0.3, 0.39, 0.5): the conductivity mass is 5.3, and α uses ⟨√m⟩² = 4.7. Summed over the polar modes, α is 5.21, and with a mean phonon of 67 meV the length √(ħ/2mω) is 3.5 Å. The polaron is bound by 379 meV, and its mass is 33. With the band's anisotropy, the coupling adds to the polaron's mass, to first order, as α = 6.53 would in a round band. By direction and band, the masses run from about 1.8 to 16 or more, so one mass stands for them only roughly. The polaron's mass counts as no value, since at so strong a coupling it rises steeply with any error in α, and the carrier may trap itself. Many carriers would lie further from the edge than the band was followed, so the conductivity mass and the polaron's mass are rough. Another valley at the zone-boundary point k = (0, 0, 1.5), 0.07 eV further from the gap, is left out.", "Each band within 0.12 eV of an edge is calculated out to 0.4 Å⁻¹ from it, and interpolated smoothly between the calculated directions. The conductivity mass is from the carriers' mean squared speed in those bands, by Boltzmann's weights. Their kT is set to two fifths of the phonons' energy, so that a parabolic band's current would be carried at that energy.", "For the coupling and the range of masses, a band is taken as a parabola in each direction, which understates α and the polaron's mass where it flattens further out. Where it doesn't reach the phonons' energy, the parabola is fitted where it comes nearest to that, and is rough. In the coupling, a split-off band counts by its Boltzmann factor at 300 K, or is left out if it's over 0.04 eV away and flat in some direction. A polaron's mass is the conductivity mass times the factor that Feynman's whole solution gives for the ellipsoid that best fits its band."]}, "run_times": {"this_property": ["r²SCAN DFPT Γ-point phonons, permittivity and Born charges with their ground state (5 atoms, 108 k-points, further k-points of its own for the field's response): 23 s on 4 vCPUs (AMD EPYC).", "r²SCAN single point with band energies, 6 runs (5 atoms, 108 k-points): from 4 s (bands at 3 k-points) to 15 s (bands at 197 k-points) on 4 vCPUs (AMD EPYC), summing to 43 s.", "Together these used 4.4 vCPU-minutes."]}}